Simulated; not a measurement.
{"material": "amorphous SiO₂/largely crystalline HfO₂ with an oxide layer of 50% P and 50% V, at 10.9×10¹⁴ cations/cm²", "family": "thinner and thicker dipole layers between amorphous silica and largely crystalline hafnia", "design": {"dopant": "P", "codopant": "V", "share": 50, "cations": 12}, "added_cations_1e14_per_cm2": {"P": 5.44, "V": 5.44}, "method": "Learned potentials made this structure. NEP89 quenched the two films, and PET-MAD relaxed them, and then, with every mass set to 25 u, melted the middle of the stack at 5000 K, held it at 3200 K for 4.5 ps, cooled it to 1400 K in 9 ps and then to 100 K, and relaxed it. r²SCAN at 500 eV (PAW, Γ point, dipole correction) then relaxed it for up to 12 steps, towards 0.12 eV/Å. Atoms tagged 0 stayed where the potentials put them, and those tagged 2 moved as one body. The undoped stacks' and crystalline oxides' values were calculated beforehand in the DFT code, with the same PAW files. A threshold shift is the vacuum step of a blank, which is the same stack with a layer of HfO₂, less this stack's. In trials with P alone, at eight cations a cell, no chain of bonds joined the silica to the hafnia in 3 of 16 cells. The shift of such a cell is that of two separate faces with the oxide between them, and not of a bonded gate stack. The blank's layer has as many cations as this one. What HSE06 adds to the blank is taken from a blank with eight. No cell was tested for whether bonds still join the silica to the hafnia.", "check_against_measurements": "At this dose the method failed its check. With La, Al and Y, mean shifts from the blank were 0.37 V off, where predicting no shift gives 0.29, though the three came out in the measured order. From the stack with no layer, which wasn't the check's zero, they were 0.20 V off. The measured values were interpolated or scaled from other doses, and the other elements and quantities are unchecked at this one. No measured shift was compared for P. No measured shift was compared for V.", "limits": "There is no silicon channel, gate metal or fixed charge, and the layer was put at the interface by hand. The potentials have no explicit long-range electrostatics. PET-MAD's energies favour large dipoles more than r²SCAN's do, so it probably exaggerates differences between layers. The slab's free faces can set its gap. The melt's height is fixed by an assumed volume for each oxide, which the added thickness mostly repeats.", "note": "This is one small glass. Its step scatters from glass to glass by 0.6 to 1.2 V, depending on the layer, so only the mean of many is a prediction. A state's shares are as the DFT code divides it among the atoms, and another division would give other shares.", "zero_of_the_shifts": "The blank only adds HfO₂ to HfO₂, which should shift nothing, yet its vacuum step lies 0.41 ± 0.05 V from that of the stack with no layer, for an unknown cause. So the zero of these shifts is unsure by about that much, and those from the blank were mostly more negative than the measured ones.", "r2SCAN": {"vacuum_step_hafnia_less_silica_eV": -0.836, "slab_gap_eV": 1.87, "highest_filled_state_shares": {"O": 0.95, "Si": 0.0, "Hf": 0.05, "V": 0.0, "P": 0.0}, "lowest_empty_state_shares": {"O": 0.25, "Si": 0.01, "Hf": 0.0, "V": 0.73, "P": 0.01}, "threshold_shift_V": -0.728, "largest_force_left_eV_per_angstrom": 0.108, "dopants": {"P": {"effective_coordination_number": 3.94, "oxygen_bond_angstrom": 1.533, "share_of_its_oxygens_on_Si": 0.09, "share_of_its_oxygens_on_Hf": 0.57}, "V": {"effective_coordination_number": 3.83, "oxygen_bond_angstrom": 1.714, "share_of_its_oxygens_on_Si": 0.25, "share_of_its_oxygens_on_Hf": 0.25}}, "Si_O_Si_bridges": 44, "oxygens_on_one_Si": 8, "O_O_bonds": 0}, "structure_from_the_learned_potentials": {"cell_angstrom": [10.5, 10.5, 32.0], "elements": "O O O O O O Si O O O O O Si Si O O Si O O Si O O Si Si O O O Si O Si Si O O O O O Si O O O Si O O Si Si Si O Si Si Si Si Si O O Si Si O O O O O Si O O Si O O O O O O O Hf O Hf Hf O Hf Hf Hf O Hf O O O O O O O Hf Hf O Hf Hf O O O O Hf O O O Hf O O O O Hf O O O O O Hf O O O Hf Hf Hf O Hf O O O Hf Hf O O O O O O O O O O Hf Hf O O O Hf O O O O O O V O V O O O O O O O O O O O O V O P V P P O O P V V O O O O O O P O O O P", "tags": "110111010000111101000011111101010110011010100010111110011111100110000001211121212222122121212111212211212112111221112111122221221122122221211122111111111111111111111111111111111111111111", "positions_angstrom": [[7.263, 1.714, 11.337], [2.016, 8.251, 14.647], [5.738, 10.232, 6.312], [5.658, 7.085, 13.814], [3.232, 6.025, 14.143], [3.74, 2.943, 11.869], [6.43, 6.566, 7.541], [0.776, 3.587, 12.729], [1.25, 0.537, 7.426], [0.655, 1.933, 5.305], [3.642, 8.702, 6.751], [6.142, 5.999, 9.062], [4.777, 4.177, 11.707], [4.937, 6.533, 10.029], [10.046, 1.365, 9.141], [10.066, 8.598, 18.529], [0.728, 7.141, 7.942], [2.323, 1.97, 9.362], [9.621, 7.134, 5.395], [8.644, 1.46, 8.28], [10.139, 5.967, 7.699], [3.02, 0.403, 5.633], [4.825, 5.791, 14.227], [0.554, 2.118, 13.386], [7.829, 7.655, 12.45], [5.825, 9.42, 12.806], [10.301, 8.344, 11.725], [1.992, 6.923, 13.656], [0.461, 9.756, 5.2], [6.231, 7.887, 12.547], [0.999, 1.764, 8.462], [4.109, 5.352, 10.793], [2.16, 6.698, 7.289], [1.034, 7.451, 9.513], [5.148, 2.092, 9.592], [4.944, 6.432, 6.826], [1.363, 0.512, 5.809], [7.668, 2.572, 8.986], [7.149, 0.921, 13.749], [7.773, 0.113, 8.054], [3.786, 1.226, 9.527], [8.379, 9.39, 5.883], [6.191, 3.932, 10.947], [7.14, 9.61, 6.94], [4.124, 10.233, 6.69], [3.674, 7.267, 7.461], [4.415, 0.979, 13.504], [10.28, 2.947, 6.29], [0.759, 7.227, 11.074], [8.981, 8.781, 12.509], [3.384, 1.421, 12.331], [6.583, 2.575, 10.173], [8.018, 4.679, 19.586], [0.056, 8.493, 7.346], [9.87, 8.713, 5.893], [5.739, 0.124, 13.857], [1.851, 1.28, 12.862], [2.08, 7.275, 12.063], [5.171, 4.604, 13.212], [9.199, 9.244, 14.054], [9.595, 1.599, 12.89], [9.252, 5.818, 6.343], [8.962, 2.128, 6.828], [5.548, 7.479, 11.164], [8.15, 1.009, 12.452], [9.746, 4.379, 5.699], [3.961, 7.389, 9.057], [6.796, 8.162, 7.604], [7.65, 5.815, 6.748], [4.055, 0.388, 8.184], [0.745, 3.134, 7.606], [3.624, 0.506, 10.988], [5.21, 6.678, 25.27], [5.503, 3.926, 22.414], [4.882, 0.282, 21.667], [8.546, 5.68, 21.265], [5.209, 2.794, 26.743], [6.766, 8.214, 22.637], [3.459, 4.09, 26.373], [1.431, 2.352, 19.746], [1.71, 2.794, 26.746], [6.961, 9.341, 26.371], [10.46, 0.311, 24.985], [6.959, 2.84, 24.789], [6.901, 6.78, 21.133], [5.212, 8.046, 26.741], [5.209, 10.486, 26.795], [1.829, 0.32, 19.617], [3.458, 2.839, 24.788], [0.703, 6.912, 18.752], [3.46, 9.34, 26.371], [5.022, 9.32, 23.071], [6.957, 4.09, 26.373], [0.109, 2.727, 22.636], [5.983, 9.157, 20.819], [1.625, 3.482, 21.406], [3.46, 0.312, 24.981], [8.861, 1.553, 23.107], [8.708, 6.676, 25.271], [10.463, 8.091, 24.785], [8.576, 9.267, 22.307], [8.755, 4.047, 22.391], [10.46, 9.338, 26.372], [1.78, 1.833, 23.255], [3.461, 5.563, 24.984], [10.151, 6.809, 20.858], [5.04, 1.609, 23.217], [1.709, 6.676, 25.269], [10.467, 1.488, 21.066], [8.571, 2.867, 17.831], [5.305, 5.37, 15.722], [8.71, 8.045, 26.742], [8.709, 10.487, 26.8], [6.997, 2.782, 22.651], [3.639, 1.75, 21.036], [3.041, 9.532, 21.46], [10.461, 2.838, 24.791], [8.714, 0.487, 21.183], [10.3, 8.008, 22.574], [3.574, 3.111, 22.516], [5.629, 10.056, 15.392], [5.211, 1.427, 25.27], [3.461, 8.089, 24.786], [1.709, 5.236, 26.796], [5.209, 5.236, 26.798], [5.832, 7.616, 19.548], [1.71, 1.426, 25.273], [8.711, 2.795, 26.746], [1.719, 7.371, 16.989], [3.094, 5.297, 22.315], [8.706, 5.236, 26.799], [6.958, 5.562, 24.983], [1.652, 7.354, 23.075], [6.963, 8.091, 24.785], [1.709, 8.044, 26.74], [6.962, 0.314, 24.983], [1.711, 10.485, 26.798], [3.611, 7.778, 22.665], [10.459, 4.09, 26.375], [0.543, 9.492, 21.359], [5.282, 6.834, 23.209], [8.666, 6.83, 23.103], [8.712, 1.427, 25.274], [10.457, 5.562, 24.985], [2.713, 9.757, 16.623], [7.502, 5.118, 16.898], [0.48, 2.051, 17.634], [8.88, 6.71, 15.528], [8.108, 2.353, 20.261], [3.281, 5.479, 20.616], [8.929, 1.166, 15.854], [9.252, 9.943, 15.671], [1.932, 8.326, 19.632], [2.808, 2.938, 18.379], [0.221, 9.773, 16.161], [4.133, 7.072, 20.646], [1.94, 5.57, 19.49], [8.194, 9.312, 16.993], [5.548, 3.718, 17.523], [10.23, 3.598, 19.588], [7.737, 7.801, 18.854], [0.583, 6.169, 13.897], [6.78, 0.985, 21.634], [0.541, 2.263, 15.001], [10.292, 5.026, 12.775], [4.234, 4.284, 20.168], [2.566, 8.282, 16.121], [9.967, 2.487, 16.438], [5.977, 5.122, 17.079], [1.812, 9.575, 20.472], [10.491, 5.794, 11.195], [9.618, 4.258, 15.909], [9.008, 5.587, 16.452], [4.596, 9.773, 16.785], [4.044, 2.661, 17.256], [8.445, 10.088, 11.753], [5.261, 9.069, 18.134], [4.493, 0.936, 17.356], [3.493, 2.989, 15.816], [8.395, 10.197, 19.343], [5.546, 6.152, 18.088], [8.74, 3.34, 19.268], [4.064, 7.951, 16.104], [8.785, 4.681, 13.073], [9.775, 5.87, 17.762], [8.612, 8.976, 18.454]]}, "structure_after_r2SCAN": {"cell_angstrom": [10.5, 10.5, 32.0], "elements": "O O O O O O Si O O O O O Si Si O O Si O O Si O O Si Si O O O Si O Si Si O O O O O Si O O O Si O O Si Si Si O Si Si Si Si Si O O Si Si O O O O O Si O O Si O O O O O O O Hf O Hf Hf O Hf Hf Hf O Hf O O O O O O O Hf Hf O Hf Hf O O O O Hf O O O Hf O O O O Hf O O O O O Hf O O O Hf Hf Hf O Hf O O O Hf Hf O O O O O O O O O O Hf Hf O O O Hf O O O O O O V O V O O O O O O O O O O O O V O P V P P O O P V V O O O O O O P O O O P", "tags": "110111010000111101000011111101010110011010100010111110011111100110000001211121212222122121212111212211212112111221112111122221221122122221211122111111111111111111111111111111111111111111", "positions_angstrom": [[7.245, 1.702, 11.33], [2.011, 8.163, 14.632], [5.738, 10.232, 6.312], [5.622, 7.043, 13.803], [3.21, 5.93, 14.129], [3.744, 2.917, 11.855], [6.43, 6.566, 7.541], [0.739, 3.541, 12.675], [1.25, 0.537, 7.426], [0.655, 1.933, 5.305], [3.642, 8.702, 6.751], [6.142, 5.999, 9.062], [4.778, 4.153, 11.687], [4.925, 6.514, 10.021], [10.046, 1.364, 9.136], [10.076, 8.478, 18.48], [0.728, 7.141, 7.942], [2.323, 1.968, 9.358], [9.621, 7.134, 5.395], [8.644, 1.46, 8.28], [10.139, 5.967, 7.699], [3.02, 0.403, 5.633], [4.811, 5.733, 14.217], [0.541, 2.071, 13.344], [7.805, 7.606, 12.426], [5.81, 9.379, 12.787], [10.277, 8.333, 11.699], [1.966, 6.831, 13.65], [0.461, 9.756, 5.2], [6.209, 7.844, 12.544], [0.999, 1.764, 8.462], [4.101, 5.321, 10.77], [2.16, 6.698, 7.289], [1.017, 7.42, 9.518], [5.143, 2.093, 9.585], [4.944, 6.432, 6.826], [1.363, 0.512, 5.809], [7.67, 2.571, 8.982], [7.141, 0.882, 13.732], [7.773, 0.113, 8.054], [3.784, 1.223, 9.524], [8.379, 9.39, 5.883], [6.195, 3.928, 10.928], [7.14, 9.61, 6.94], [4.124, 10.233, 6.69], [3.674, 7.267, 7.461], [4.417, 0.946, 13.489], [10.28, 2.947, 6.29], [0.717, 7.188, 11.074], [8.946, 8.745, 12.478], [3.386, 1.395, 12.318], [6.581, 2.568, 10.163], [8.036, 4.562, 19.56], [0.056, 8.493, 7.346], [9.87, 8.713, 5.893], [5.734, 0.081, 13.84], [1.85, 1.245, 12.829], [2.037, 7.204, 12.062], [5.181, 4.565, 13.19], [9.169, 9.204, 14.016], [9.593, 1.538, 12.832], [9.252, 5.818, 6.343], [8.962, 2.128, 6.828], [5.522, 7.453, 11.16], [8.132, 0.97, 12.428], [9.746, 4.379, 5.699], [3.961, 7.389, 9.057], [6.796, 8.162, 7.604], [7.65, 5.815, 6.748], [4.055, 0.388, 8.184], [0.745, 3.134, 7.606], [3.629, 0.486, 10.973], [5.222, 6.566, 25.225], [5.506, 3.799, 22.365], [4.889, 0.173, 21.625], [8.562, 5.567, 21.234], [5.221, 2.682, 26.699], [6.777, 8.106, 22.597], [3.472, 3.978, 26.329], [1.468, 2.22, 19.734], [1.722, 2.682, 26.701], [6.973, 9.229, 26.326], [10.472, 0.199, 24.94], [6.972, 2.728, 24.744], [6.922, 6.675, 21.09], [5.224, 7.934, 26.696], [5.222, 10.374, 26.751], [1.842, 0.186, 19.567], [3.47, 2.727, 24.744], [0.701, 6.781, 18.732], [3.472, 9.228, 26.326], [5.042, 9.207, 23.023], [6.97, 3.978, 26.329], [0.113, 2.608, 22.593], [5.985, 9.049, 20.764], [1.627, 3.38, 21.378], [3.472, 0.2, 24.937], [8.873, 1.433, 23.058], [8.72, 6.564, 25.227], [10.475, 7.978, 24.74], [8.59, 9.144, 22.266], [8.759, 3.936, 22.36], [10.472, 9.226, 26.328], [1.782, 1.714, 23.211], [3.473, 5.451, 24.94], [10.167, 6.681, 20.802], [5.04, 1.489, 23.171], [1.721, 6.564, 25.224], [10.487, 1.36, 21.023], [8.602, 2.785, 17.798], [5.293, 5.291, 15.698], [8.722, 7.933, 26.698], [8.721, 10.375, 26.756], [7.0, 2.668, 22.609], [3.619, 1.633, 20.994], [3.055, 9.407, 21.409], [10.473, 2.726, 24.747], [8.724, 0.373, 21.148], [10.316, 7.89, 22.529], [3.573, 2.999, 22.478], [5.634, 9.974, 15.359], [5.223, 1.315, 25.226], [3.473, 7.977, 24.742], [1.722, 5.124, 26.752], [5.221, 5.124, 26.753], [5.846, 7.502, 19.524], [1.722, 1.314, 25.228], [8.723, 2.683, 26.701], [1.724, 7.251, 16.961], [3.108, 5.166, 22.27], [8.718, 5.124, 26.755], [6.97, 5.45, 24.939], [1.666, 7.23, 23.02], [6.975, 7.979, 24.741], [1.721, 7.932, 26.695], [6.974, 0.202, 24.938], [1.723, 10.373, 26.754], [3.623, 7.659, 22.622], [10.471, 3.978, 26.33], [0.559, 9.36, 21.311], [5.296, 6.724, 23.157], [8.691, 6.706, 23.056], [8.724, 1.315, 25.23], [10.47, 5.45, 24.941], [2.702, 9.648, 16.615], [7.486, 5.016, 16.878], [0.496, 1.966, 17.589], [8.852, 6.623, 15.518], [8.143, 2.227, 20.213], [3.292, 5.35, 20.568], [8.916, 1.088, 15.847], [9.234, 9.871, 15.648], [1.947, 8.192, 19.588], [2.824, 2.824, 18.343], [0.201, 9.669, 16.13], [4.142, 6.952, 20.605], [1.955, 5.439, 19.433], [8.197, 9.227, 16.964], [5.541, 3.6, 17.466], [10.26, 3.486, 19.566], [7.745, 7.672, 18.799], [0.556, 6.076, 13.892], [6.786, 0.874, 21.594], [0.523, 2.194, 14.954], [10.239, 4.965, 12.76], [4.247, 4.153, 20.126], [2.554, 8.181, 16.109], [9.964, 2.411, 16.415], [5.963, 5.016, 17.054], [1.828, 9.444, 20.423], [10.406, 5.78, 11.203], [9.596, 4.174, 15.858], [8.989, 5.491, 16.429], [4.602, 9.653, 16.747], [4.041, 2.543, 17.212], [8.394, 10.047, 11.72], [5.307, 8.954, 18.076], [4.464, 0.814, 17.308], [3.484, 2.89, 15.777], [8.404, 10.06, 19.323], [5.522, 6.029, 18.075], [8.772, 3.235, 19.243], [4.057, 7.856, 16.082], [8.742, 4.607, 13.092], [9.768, 5.749, 17.734], [8.62, 8.853, 18.417]]}, "run_times": ["melt and quench of 2 cells with the learned potential PET-MAD, 64 runs (186 atoms): 2,482 to 6,458 s each on 4 vCPUs (AMD EPYC, Intel Xeon).", "r²SCAN relaxation, 127 runs (186 atoms): 178 to 1,046 s each on 16 vCPUs (AMD EPYC, Intel Xeon).", "HSE06 single point, 4 runs (186 atoms): 775 to 1,343 s each on 16 vCPUs (AMD EPYC, Intel Xeon)."]}